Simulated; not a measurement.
{"formula": "Sc2CoAl8", "space_group": "P4/mmm", "property": "optical response and colour of a metal", "method": {"name": "r²SCAN", "program": "dft", "known_error": "In our tests on 21 metals, its reflectance near 633 nm missed the measured one by 4 percentage points in the median, but by 19 to 28 in copper, TiN and AuAl₂, and in an earlier test by 38 in VN."}, "notes": ["The spectrum is that of independent particles, without local fields or spin–orbit coupling. The free electrons' damping isn't calculated, but taken as 0.1 eV. The transitions between bands are smeared by 0.1 eV, and their lifetimes, which would smooth peaks and dips, are left out.", "A reflectance is a flat surface's at normal incidence, and the colour is that of its mirror reflection in daylight. They and ε are means over polarisations. The film is free-standing and has that mean ε, and the sunlight is AM1.5G. The sphere is far smaller than the wavelength, and a value for a range is a mean over photon energy.", "The lowest plasmon is taken as the first energy at which ε₁ rises through zero with an ε₂ under 2, or under 5 if that zero is sharp. The strongest peak of energy loss can lie far higher. Over 8 eV ε₁ often grazes zero, so the plasmon can be many eV wide, and another zero could have counted. Its energy hasn't been tested against measurement."], "values": {"unscreened_plasma_energy_of_free_electrons_eV": 4.39, "least_unscreened_plasma_energy_over_polarisations_eV": 2.79, "polarisation_of_plasmon_and_onset": "across c", "lowest_plasmon_eV": 16.03, "interband_onset_eV": null, "reflectance_percent": {"450 nm": 56, "550 nm": 57, "633 nm": 55, "650 nm": 54}, "permittivity_at_633_nm": {"ε1": 6.7, "ε2": 26}, "interband_ε2": {"0.5 eV": 30, "0.75 eV": 24, "1 eV": 28, "1.25 eV": 31, "1.5 eV": 23, "2 eV": 26, "3 eV": 18, "5 eV": 12}, "colour_CIELAB": {"L*": 80, "a*": -1, "b*": 1, "C*": 2}, "sunlight_absorbed_by_an_opaque_piece_percent": 43, "daylight_through_a_10_nm_film_percent": 17, "width_of_hyperbolic_range_eV": 0.0, "absorption_of_a_small_sphere_in_water_um2_per_um3": {"400 to 700 nm": 12, "700 to 1350 nm": 4.9}, "mean_interband_ε2_from_800_to_2500_nm": 27}, "structure": {"cell": {"a": 4.094, "c": 10.736}, "sites": [["Sc", "2g", 0, 0, 0.3089], ["Co", "1a", 0, 0, 0], ["Al", "2e", 0, 0.5, 0.5], ["Al", "2h", 0.5, 0.5, 0.3081], ["Al", "4i", 0, 0.5, 0.1205]], "relaxed_in": "r²SCAN", "starting_structure": "a calculated one from the Alexandria database"}, "ground_state": {"method": "r²SCAN", "program": "dft", "energy_above_hull_meV_per_atom": 0, "magnetic_order": "none"}, "notes_on_the_results": {"notes": ["The free electrons' plasma energy is 4.39 eV (5.0 across c and 2.8 along c). The plasmon is given for light polarised across c, where the crystal conducts best. That polarisation's ε₁ first rises through zero at 0.98 eV, but with an ε₂ of 24 that is too damped to count as a plasmon. The lowest zero that is sharp, or has little loss, is the plasmon at 16.03 eV.", "Up to 8 eV, the mean ε₂ of the transitions between bands has a local peak of 33 at 1.2 eV. For light polarised across c, the ε₂ of the transitions between bands is already over 1 at 0.3 eV, the lowest energy that is looked at, so no onset is given. A clear window, in which it stays under 1 just above the plasmon, is looked for only where the plasmon lies under 5 eV.", "At 633 nm, depending on the polarisation, it reflects 55% across c and 53% along c, a contrast of 2 points.", "The absorption of a small sphere of it in water has no strong, clear peak between 0.5 and 5 eV, but rises to 42 μm² per μm³ by 5 eV. The sphere's plasmon needs ε₁ near −3.5 and a small ε₂.", "From 0.37 eV to 0.98 eV, ε₁ is negative for one polarisation and positive for another, and that is the widest of several such stretches. But to count as hyperbolic it has to be larger in size than ε₂ in both, and no such range is 0.05 eV wide. Within that stretch it comes nearest at 0.83 eV, where ε is −9.1 + 22i across c and 14 + 32i along c."]}, "run_times": {"this_property": ["r²SCAN single point with independent-particle optics (11 atoms, 324 k-points, 69 empty bands): 6.2 min on 4 vCPUs (AMD EPYC)."]}}